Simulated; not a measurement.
{"formula": "RbAmW2O8", "space_group": "C2/c", "property": "relaxed structure and formation energy", "method": {"name": "r²SCAN", "program": "dft", "known_error": "On compounds of Pa to Cm in our tests, with or without rVV10, it missed over 50 measured formation enthalpies by 0.07 to 0.08 eV per atom and 147 volumes by 2.2% on average."}, "notes": ["DFT took every step of the relaxation. No distortion of lower symmetry was looked for, except any that an order of spins or orbitals brings, so the crystal may be unstable against one.", "The values with spin–orbit coupling rest on a further run, with no atom moved and the spins started along c. All the others leave it out. With Pa to Cm we haven't tested the coupling's effect on the formation energy against measurement, and it can differ much between functionals and between programs.", "The hull is built from a list of measured and predicted phases of these elements, in the same method. Most of those were relaxed by a learned potential and then loosely by DFT, which in a few left the potential's cell as it was.", "In our tests the cohesive energies of 22 transition metals missed by 0.4 eV per atom on average, and a compound carries its elements' errors in proportion.", "In our tests the cohesive energies of Th to Cm missed by up to 1 eV per atom.", "The density takes Am's mass number as 243.", "A label such as O1 counts that element's sites, in the structure's order.", "The formation energy is relative to bcc Rb, distorted double hcp Am (antiferromagnetic in r²SCAN, unlike the real metal), bcc W and O₂ molecules.", "Nearly all the compounds of Am from which the hull is built are copies of like elements' compounds, so a missing competing phase is likelier than usual.", "A partly filled 5f shell has several states in r²SCAN, and a calculation can end in one that is up to 0.1 eV per atom above the lowest, with another gap and another ranking of the magnetic orders. In our tests against measurement, r²SCAN bound trivalent americium too weakly, by about 0.8 eV for each Am atom, and tetravalent by 0.4. So it can make americium divalent where it really isn't.", "The moments on americium are the spins alone, without the orbital moment. In trivalent americium, the usual kind, the orbital moment cancels the spin, so americium may really have no moment.", "Americium has no stable isotope, so this crystal is radioactive.", "Its two gaps alone don't show whether spin–orbit coupling has inverted the bands.", "With spin–orbit coupling a gap in r²SCAN is usually too narrow, unless the bands are inverted, so it needn't be nearer the real one than the gap without.", "r²SCAN can choose the wrong magnetic order, or give one to a crystal that really has none."], "values": {"formation_energy_eV_per_atom": -2.631, "energy_above_hull_meV_per_atom": 0, "cohesive_energy_eV_per_atom": 6.11, "band_gap_eV": 0.75, "gap_is_direct": true, "least_direct_gap_eV": 0.75, "density_g_per_cm3": 8.19, "volume_Å3_per_atom": 13.93, "magnetic_order": "antiferromagnetic", "kind_of_order_is_decided_in_this_method": true, "net_moment_μB_per_formula_unit": 0.0, "formation_energy_with_spin_orbit_eV_per_atom": -2.633, "band_gap_with_spin_orbit_eV": 0.41, "dimensions_of_bonding": 3, "is_polar": false, "nearest_neighbours_Å": {"W–O": 1.78, "Am–O": 2.36, "Rb–O": 2.92}, "neighbours": {"Rb": "12 O at 2.92 to 3.40 Å [2 more O at 3.88 Å]", "Am": "8 O (4 at 2.36, 2 at 2.43 and 2 at 2.76 Å)", "W": "6 O at 1.78 to 2.32 Å [WO₆ octahedron, uneven bonds, angles 73 to 103°]", "O1": "2 W at 1.96 and 2.10 Å (107° apart), 1 Am at 2.36 Å and 1 Rb at 3.10 Å", "O2": "1 W at 1.79 Å, 1 Am at 2.36 Å and 2 Rb at 2.99 and 3.40 Å", "O3": "2 W at 1.78 and 2.32 Å (137° apart) and 2 Rb at 2.92 and 2.93 Å", "O4": "1 W at 1.83 Å, 2 Am at 2.43 and 2.76 Å and 1 Rb at 3.13 Å"}, "shortest_distances_of_other_pairs_Å": {"W–W": 3.28, "Am–W": 3.63, "Rb–W": 3.77, "Rb–Am": 3.83}, "lowest_mixture_of_other_formulas": [{"formula": "Rb2W4O13", "space_group": "P1", "share_of_atoms": 0.396, "formation_energy_eV_per_atom": -2.375, "structure_is_by_analogy": true}, {"formula": "Am2WO6", "space_group": "C2/c", "share_of_atoms": 0.375, "formation_energy_eV_per_atom": -2.972, "structure_is_by_analogy": true}, {"formula": "Rb2W2O7", "space_group": "P2_1/c", "share_of_atoms": 0.229, "formation_energy_eV_per_atom": -2.39, "structure_is_from": "the Materials Project"}], "energy_above_that_mixture_meV_per_atom": -29}, "structure": {"cell": {"a": 10.808, "b": 10.658, "c": 7.632, "beta": 130.5}, "sites": [["Rb", "4e", 0, 0.1985, 0.25], ["Am", "4e", 0, 0.7731, 0.25], ["W", "8f", 0.1933, 0.4984, 0.7304], ["O", "8f", 0.0237, 0.3944, 0.9724], ["O", "8f", 0.131, 0.0766, 0.6931], ["O", "8f", 0.1872, 0.4314, 0.4363], ["O", "8f", 0.2287, 0.1565, 0.1377]], "relaxed_in": "r²SCAN", "before_relaxation": {"source": "a guess, made by putting other elements into another crystal's structure, with its cell estimated from like compounds, by learned potentials and a fit to DFT's volumes", "space_group": "C2/c", "cell": {"a": 10.93, "b": 10.728, "c": 7.706, "beta": 130.69}, "sites": [["Rb", "4e", 0, 0.2018, 0.25], ["Am", "4e", 0, 0.7753, 0.25], ["W", "8f", 0.1922, 0.4951, 0.7193], ["O", "8f", 0.0205, 0.3925, 0.9721], ["O", "8f", 0.1348, 0.0828, 0.6916], ["O", "8f", 0.1859, 0.4375, 0.4394], ["O", "8f", 0.2233, 0.1556, 0.1346]]}}, "notes_on_the_results": {"notes": ["Through its 8 O, Am shares edges with 2 Am and 2 W, and corners with 6 W. Through its 6 O, W shares edges with 1 Am and 1 W, and corners with 3 Am and 2 W (W–O–W 137°). That count leaves out Rb.", "Another structure of this formula, one built by analogy with a form of RbLaW₂O₈, in space group C2/m, lies 3 meV per atom above the crystal, which counts as a tie, and its volume is about 2% larger.", "The relaxed crystal is itself among the listed phases, one built by analogy with a form of RbNdW₂O₈.", "The band gap is direct, at Γ. r²SCAN puts the filled 5f levels of americium too high and the empty ones too low, so the real gap may be much wider than r²SCAN's, as it was by 1.5 to 2 eV in our tests of three dioxides."]}, "run_times": {"relaxation_and_ground_state": ["r²SCAN single point (24 atoms, 3×3×3 k-mesh, spin-polarised): 39 s on 4 vCPUs (AMD EPYC).", "r²SCAN single point, 16 runs (spin-polarised): from 23 s (24 atoms, 60 k-points, light settings) to 9.0 min (96 atoms, 16 k-points, light settings) on 16 vCPUs, summing to 38 min.", "r²SCAN relaxation, 3 runs (spin-polarised): from 94 s (48 atoms, 36 k-points, 2 steps) to 6.0 min (48 atoms, 32 k-points, 2 steps) on 16 vCPUs (Intel Xeon), summing to 13 min.", "r²SCAN single point with band energies, 3 runs (24 atoms, spin-polarised): from 66 s (45 k-points, bands at 11 k-points) to 3.0 min (128 k-points, bands at 134 k-points) on 16 vCPUs (Intel Xeon), summing to 6.7 min.", "r²SCAN+SOC single point with band energies, 2 runs (24 atoms, 45 k-points): 12 min (bands at 11 k-points) and 54 min (with a search for the band edges over many further k-points) on 16 vCPUs (Intel Xeon).", "Together these used 33 vCPU-hours."]}}